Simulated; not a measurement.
{"formula": "CsCuAs", "space_group": "C2/m", "property": "relaxed structure and formation energy", "method": {"name": "r²SCAN+rVV10", "program": "dft"}, "notes": ["A learned potential took the relaxation's first steps, and DFT finished it. No distortion of lower symmetry was looked for, except any that an order of spins or orbitals brings, so the crystal may be unstable against one.", "The hull is built from a list of measured and predicted phases of these elements, in the same method. Most of those were relaxed by a learned potential and then loosely by DFT, which in a few left the potential's cell as it was.", "In our tests the cohesive energies of 22 transition metals missed by 0.4 eV per atom on average, and a compound carries its elements' errors in proportion.", "The states at the Fermi level are averaged over about 0.1 eV.", "The formation energy is relative to bcc Cs, fcc Cu and grey As.", "Our list of phases has no other structure of this formula, so none was compared."], "structure": {"cell": {"a": 13.902, "b": 4.13, "c": 6.651, "beta": 107.49}, "sites": [["Cs", "4i", 0.095, 0, 0.3021], ["Cu", "4i", 0.2122, 0, 0.9031], ["As", "4i", 0.3624, 0, 0.1942]], "relaxed_in": "r²SCAN+rVV10", "before_relaxation": {"source": "a calculated one from the Alexandria database", "space_group": "C2/m", "cell": {"a": 14.171, "b": 4.199, "c": 6.842, "beta": 108.15}, "sites": [["Cs", "4i", 0.0963, 0, 0.3048], ["Cu", "4i", 0.2115, 0, 0.9053], ["As", "4i", 0.3627, 0, 0.1948]]}}, "values": {"formation_energy_eV_per_atom": -0.377, "energy_above_hull_meV_per_atom": 37, "cohesive_energy_eV_per_atom": 3.03, "band_gap_eV": 0.0, "states_at_fermi_level_per_eV_per_atom": 0.61, "unenhanced_sommerfeld_coefficient_mJ_per_K2_per_mol_of_atoms": 1.43, "density_g_per_cm3": 4.95, "volume_Å3_per_atom": 30.35, "magnetic_order": "none", "dimensions_of_bonding": 3, "is_polar": false, "nearest_neighbours_Å": {"Cu–As": 2.31, "Cs–Cu": 3.51}, "neighbours": {"Cs": "5 Cu at 3.51 to 4.07 Å, 7 As at 3.72 to 4.08 Å and 4 Cs (1 at 4.09, 2 at 4.13 and 1 at 4.25 Å)", "Cu": "3 As (2 at 2.31 and 1 at 2.38 Å), 2 Cu at 2.49 Å and 4 Cs (1 at 3.51, 1 at 3.84 and 2 at 3.94 Å)", "As": "3 Cu (2 at 2.31 and 1 at 2.38 Å) and 7 Cs at 3.72 to 4.08 Å"}, "lowest_mixture_of_other_formulas": [{"formula": "CsAs", "space_group": "P2_12_12_1", "share_of_atoms": 0.667, "formation_energy_eV_per_atom": -0.621, "structure_is_by_analogy": true}, {"formula": "Cu", "share_of_atoms": 0.333}], "energy_above_that_mixture_meV_per_atom": 37}, "notes_on_the_results": {"notes": ["Through its 3 As, Cu shares edges with 2 Cu, and corners with 2 Cu (Cu–As–Cu 126°). That count leaves out Cs.", "The CsAs in the mixture lies 23 meV per atom below a measured form, which is in space group P-62m (COD 7222736).", "The relaxed crystal is itself among the listed phases, one from Alexandria.", "No lower state came from starting with parallel or opposed spins."], "on_the_method": {"known_error": "On compounds with a large volume per atom in our tests, it missed measured formation enthalpies by 0.06 eV per atom and volumes by 1.7% on average. Its competing phases and elements may have used any of our builds. Put on one zero, their energies agreed within 0.13 meV per atom in nine of ten, but about one magnetic run in fifty ended in another state."}}, "run_times": {"relaxation_and_ground_state": ["The learned potential PET-MAD, first guess at the structure, which DFT may not use (6 atoms): 12 s on 4 vCPUs (AMD EPYC).", "r²SCAN+rVV10 single point, 4 runs (6 atoms): from 6 s (200 k-points, light settings) to 22 s (60 k-points, spin-polarised) on 4 vCPUs, summing to 43 s.", "r²SCAN+rVV10 single point, 9 runs: from 6 s (6 atoms, 200 k-points, spin-polarised, light settings) to 30 s (12 atoms, 120 k-points, spin-polarised, light settings) on 16 vCPUs, summing to 2.1 min.", "r²SCAN+rVV10 relaxation (6 atoms, 225 k-points, 6 steps): 16 s on 16 vCPUs (Intel Xeon).", "r²SCAN+rVV10 single point with band energies (6 atoms, 240 k-points, bands at 366 k-points): 18 s on 16 vCPUs (Intel Xeon).", "Together these used 46 vCPU-minutes."]}}